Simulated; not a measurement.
{"formula": "BaLaGaO4", "space_group": "P2_1/m", "property": "elastic stiffness", "method": {"name": "r²SCAN, from the stresses under strains of about 1% with the atoms relaxed, at 0 K", "program": "dft", "known_error": "In our tests of r²SCAN on semiconductors and insulators without moments, the bulk modulus was typically 6% from the measured one (167 crystals), and the shear modulus 4%, mostly too high (57)."}, "notes": ["The constants are the independent ones, in Voigt's notation, with x along a and y in the plane of a and b.", "The remaining notes are on the crystal's structure and ground state.", "The gap in r²SCAN is typically 20 to 30% too narrow, by our tests."], "values": {"bulk_modulus_GPa": null, "shear_modulus_GPa": null, "young_modulus_GPa": null, "poisson_ratio": null, "elastically_stable": false, "elastic_constants_GPa": {"C11": 125, "C12": 30.3, "C13": 52.3, "C22": 79.8, "C23": 34.3, "C33": 152, "C44": 15.8, "C55": 34.5, "C66": 0.0, "C15": -25.3, "C25": 1.7, "C35": -18.2, "C46": -7.2}, "density_g_per_cm3": 5.71}, "structure": {"cell": {"a": 5.876, "b": 5.872, "c": 7.283, "beta": 108.27}, "sites": [["Ba", "2e", 0.2078, 0.25, 0.4284], ["La", "2e", 0.2924, 0.25, 0.957], ["Ga", "2e", 0.7472, 0.25, 0.8164], ["O", "2e", 0.9427, 0.25, 0.6624], ["O", "2e", 0.9457, 0.25, 0.0698], ["O", "4f", 0.4682, 0.5115, 0.2178]], "relaxed_in": "r²SCAN", "starting_structure": "a calculated one from the Alexandria database"}, "ground_state": {"method": "r²SCAN", "program": "dft", "energy_above_hull_meV_per_atom": 96, "magnetic_order": "none"}, "notes_on_the_results": {"notes": ["The crystal is mechanically unstable, and has no moduli: a strain in the proportions ε₄ = 0.4, ε₆ = 1 lowers its energy.", "The remaining notes are on the crystal's structure and ground state.", "The crystal lies 96 meV per atom above another structure of this formula, a measured one (COD 2002565) in space group P2_12_12_1."]}, "run_times": {"this_property": ["r²SCAN relaxation in a fixed cell for the elastic constants, 9 runs (14 atoms, 72 k-points): from 9 s (2 steps) to 43 s (5 steps) on 16 vCPUs, summing to 2.9 min."]}}